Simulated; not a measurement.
{"formula": "SrFe2F6", "space_group": "C2/m", "property": "Bader charges", "method": {"name": "r²SCAN+U (U = 2.5 eV on Fe), with Bader's analysis of the density", "program": "our DFT code", "known_error": "In our tests on over 100 crystals, our DFT code's and VASP's mean charges of an element differed by 0.01 e in the median, and by about 0.3 e at most, in perchlorates, where our DFT code's match a calculation with all the electrons."}, "notes": ["A Bader charge is not an oxidation state: in a salt it's usually smaller, and in an alloy it also counts how the atoms share the space.", "Our own script averages the atoms' charges, and gives any maximum of the density on a bond between two like atoms of a non-metal or metalloid to those atoms.", "The remaining notes are on the crystal's structure and ground state.", "In our tests on five chlorides and bromides, the gap in r²SCAN with a U was up to 1.5 eV too narrow. We have tested no fluoride, whose gap may be several eV too narrow.", "r²SCAN+U can choose the wrong magnetic order, or give one to a crystal that really has none."], "structure": {"cell": {"a": 10.502, "b": 4.144, "c": 7.421, "beta": 120.88}, "sites": [["Sr", "2a", 0, 0, 0], ["Fe", "4i", 0.1758, 0, 0.5911], ["F", "4i", 0.0166, 0, 0.6858], ["F", "4i", 0.2759, 0, 0.3984], ["F", "4i", 0.3495, 0, 0.8787]], "relaxed_in": "r²SCAN+U (U = 2.5 eV on Fe)", "starting_structure": "a calculated one from the Alexandria database"}, "values": {"mean_charges_e": {"Sr": 1.75, "Fe": 1.59, "F": -0.82}, "mean_basin_volumes_Å3": {"Sr": 17.3, "Fe": 10.1, "F": 16.0}}, "ground_state": {"method": "r²SCAN+U", "program": "our DFT code", "energy_above_hull_meV_per_atom": 49, "magnetic_order": "antiferromagnetic"}, "notes_on_the_results": {"notes": ["The basins leave out 4% of the cell, where the density is under 0.001 electrons per bohr³."]}, "run_times": {"this_property": ["Our DFT code, r²SCAN+U single point with Bader charges (18 atoms, 144 k-points, spin-polarised): 41 s on 16 vCPUs (AMD EPYC)."]}}